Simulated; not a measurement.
{"material": "amorphous SiO₂/largely crystalline HfO₂ with an oxide layer of Mo", "family": "dipole layers between amorphous silica and largely crystalline hafnia", "design": {"dopant": "Mo", "codopant": null, "share": 50}, "added_cations_1e14_per_cm2": {"Mo": 7.26}, "method": "Learned potentials made this structure. NEP89 quenched the two films, and PET-MAD relaxed them, and then, with every mass set to 25 u, melted the middle of the stack at 5000 K, held it at 3200 K for 4.5 ps, cooled it to 1400 K in 9 ps and then to 100 K, and relaxed it. r²SCAN at 500 eV (PAW, Γ point, dipole correction) then relaxed it for up to 12 steps, towards 0.12 eV/Å. Atoms tagged 0 stayed where the potentials put them, and those tagged 2 moved as one body. The undoped stacks' and crystalline oxides' values were calculated beforehand in the DFT code, with the same PAW files. A threshold shift is the vacuum step of a blank, which is the same stack with a layer of HfO₂, less this stack's.", "check_against_measurements": "This method missed its check: for six elements, differences between mean shifts were 0.32 V off, where 0.25 was allowed and predicting no change gives 0.44. That supports a large change's direction, and not its size. The other quantities are unchecked. No measured shift was compared for Mo.", "limits": "There is no silicon channel, gate metal or fixed charge, and the layer was put at the interface by hand. The potentials have no explicit long-range electrostatics. PET-MAD's energies favour large dipoles more than r²SCAN's do, so it probably exaggerates differences between layers. The slab's free faces can set its gap. The melt's height is fixed by an assumed volume for each oxide, which the added thickness mostly repeats.", "note": "This is one small glass. Its step scatters from glass to glass by 0.6 to 1.2 V, depending on the layer, so only the mean of many is a prediction. A state's shares are as the DFT code divides it among the atoms, and another division would give other shares.", "zero_of_the_shifts": "The blank only adds HfO₂ to HfO₂, which should shift nothing, yet its vacuum step lies 0.26 ± 0.05 V from that of the stack with no layer, for an unknown cause. So the zero of these shifts is unsure by about that much, and those from the blank were mostly more negative than the measured ones. This layer's mean shift is negative from the blank and positive from the stack with no layer, so the calculation doesn't show which way it moves a threshold.", "threshold_shift_of_all_cells_V": {"mean": -0.252, "standard_error": 0.083, "cells": 124, "mean_from_the_stack_with_no_layer": 0.008}, "r2SCAN": {"vacuum_step_hafnia_less_silica_eV": -1.418, "slab_gap_eV": 2.571, "highest_filled_state_shares": {"O": 0.95, "Si": 0.0, "Hf": 0.05, "Mo": 0.0}, "lowest_empty_state_shares": {"O": 0.39, "Si": 0.02, "Hf": 0.01, "Mo": 0.58}, "threshold_shift_V": 0.123, "largest_force_left_eV_per_angstrom": 0.093, "dopants": {"Mo": {"effective_coordination_number": 3.81, "oxygen_bond_angstrom": 1.782, "share_of_its_oxygens_on_Si": 0.19, "share_of_its_oxygens_on_Hf": 0.38}}, "Si_O_Si_bridges": 45, "oxygens_on_one_Si": 6, "O_O_bonds": 0}, "structure_from_the_learned_potentials": {"cell_angstrom": [10.5, 10.5, 31.0], "elements": "O O Si O O O O Si O O O Si O O O Si O Si Si O O O O O O O Si O Si Si O O O Si O O Si O Si O Si O O O O Si O O Si O Si O O O O Si O O Si O O Si Si O O Si Si O Si Si O O O O Hf O O O O O O O O O Hf Hf O Hf Hf O O Hf O Hf O O O Hf O Hf Hf O O O O O O Hf Hf O O O Hf Hf O O Hf O Hf O O Hf O O O Hf O O O O Hf Hf O Hf O O O Hf O O O O Hf Hf O O O O Mo O O O O O O O Mo O O O Mo O Mo O Mo O Mo O Mo Mo O O O O O O", "tags": "10001001100001100100101100100110101011111001100111110011100001001111001122121112221222121112211211212121222122111212121122221221111222112111212111111111111111111111111111111111", "positions_angstrom": [[6.596, 9.081, 10.03], [10.329, 9.98, 5.59], [3.38, 1.358, 6.293], [6.757, 5.049, 8.487], [0.451, 8.97, 10.09], [6.169, 8.656, 5.79], [4.841, 9.188, 7.972], [3.88, 7.304, 10.916], [5.984, 4.998, 13.623], [3.032, 5.545, 5.364], [8.821, 7.913, 5.666], [7.364, 7.682, 6.333], [7.902, 3.769, 6.518], [8.674, 7.254, 10.106], [3.049, 2.339, 10.538], [0.332, 0.782, 6.408], [10.494, 8.426, 7.698], [4.131, 2.09, 9.328], [10.331, 9.633, 8.787], [9.469, 2.91, 8.514], [9.412, 4.631, 10.631], [4.723, 3.605, 9.114], [4.529, 6.161, 9.856], [5.075, 0.787, 9.726], [10.488, 4.592, 6.81], [1.016, 7.548, 5.399], [10.287, 3.558, 9.778], [3.54, 8.05, 6.027], [9.413, 3.357, 6.953], [4.936, 6.222, 13.721], [1.773, 3.782, 15.047], [0.295, 0.471, 8.012], [9.281, 1.058, 13.195], [10.304, 8.426, 6.068], [4.553, 6.771, 12.267], [1.853, 0.997, 5.972], [1.468, 9.092, 11.319], [7.859, 5.918, 12.152], [1.777, 1.57, 11.172], [7.956, 3.352, 12.959], [0.316, 0.472, 13.384], [9.912, 2.078, 6.086], [6.963, 6.157, 6.029], [6.225, 4.331, 11.05], [0.975, 4.554, 9.282], [3.625, 4.202, 6.131], [1.872, 6.428, 7.53], [2.305, 7.677, 11.325], [7.894, 8.452, 9.341], [4.208, 8.794, 10.414], [5.568, 4.864, 9.654], [0.584, 9.494, 12.692], [3.558, 1.579, 7.9], [3.666, 2.724, 5.441], [0.435, 2.29, 10.554], [5.187, 9.667, 9.493], [3.442, 9.417, 13.428], [4.324, 0.111, 5.826], [2.386, 6.914, 6.046], [5.187, 4.408, 6.498], [7.48, 7.823, 7.932], [9.132, 6.147, 11.191], [4.714, 9.126, 6.37], [2.556, 3.998, 7.354], [10.261, 6.76, 12.206], [8.443, 2.211, 14.001], [7.018, 4.592, 12.448], [2.154, 0.016, 10.88], [6.7, 4.818, 6.875], [1.29, 4.928, 7.766], [9.369, 2.518, 15.319], [8.773, 9.794, 9.126], [6.438, 5.714, 25.571], [1.188, 8.468, 23.81], [2.952, 3.298, 19.415], [1.179, 5.74, 23.619], [8.47, 10.341, 16.143], [6.77, 0.598, 19.831], [9.975, 4.843, 21.918], [4.692, 8.47, 23.799], [4.69, 0.495, 23.614], [6.438, 0.464, 25.566], [7.674, 4.435, 16.954], [2.935, 5.716, 25.565], [9.94, 9.588, 24.108], [8.186, 1.751, 25.204], [2.946, 4.362, 21.926], [8.187, 7.0, 25.201], [2.616, 8.626, 20.498], [4.637, 5.939, 16.918], [3.16, 3.686, 17.475], [4.688, 1.753, 25.197], [4.686, 3.219, 23.808], [4.711, 0.404, 21.447], [6.493, 4.766, 22.006], [9.937, 8.153, 25.636], [3.038, 6.934, 21.55], [7.868, 0.933, 21.607], [6.435, 8.155, 25.623], [4.708, 5.593, 21.451], [4.687, 7.005, 25.192], [9.294, 10.081, 21.037], [6.435, 2.905, 25.632], [1.006, 9.726, 19.98], [1.183, 3.216, 23.808], [9.935, 5.711, 25.571], [8.194, 8.465, 23.81], [9.752, 8.456, 19.93], [9.933, 4.335, 24.101], [9.934, 2.903, 25.628], [8.157, 8.907, 18.692], [9.377, 5.675, 19.306], [8.218, 5.501, 21.183], [2.934, 4.336, 24.101], [1.479, 2.123, 19.957], [2.941, 8.155, 25.622], [0.824, 6.205, 18.313], [9.941, 0.463, 25.58], [10.425, 1.062, 19.76], [1.719, 4.912, 19.618], [2.935, 2.904, 25.628], [2.94, 9.588, 24.097], [8.193, 0.489, 23.623], [4.689, 5.74, 23.615], [0.777, 7.195, 20.411], [1.186, 1.752, 25.2], [2.942, 0.464, 25.565], [4.558, 3.181, 15.344], [1.986, 6.035, 16.609], [6.414, 9.724, 21.934], [6.08, 2.612, 19.75], [6.438, 4.336, 24.102], [8.184, 3.212, 23.808], [1.184, 7.002, 25.2], [5.651, 8.264, 18.089], [4.742, 4.238, 19.901], [8.185, 5.739, 23.619], [1.372, 5.584, 21.53], [6.156, 2.059, 21.729], [3.01, 9.911, 22.008], [1.183, 0.493, 23.619], [8.27, 7.509, 20.965], [6.444, 9.588, 24.097], [6.499, 8.704, 19.988], [9.034, 5.864, 14.629], [10.176, 8.252, 15.426], [1.394, 1.534, 12.767], [6.012, 10.085, 13.533], [4.8, 9.321, 14.422], [4.787, 0.396, 15.764], [3.702, 8.573, 16.126], [4.19, 1.73, 19.974], [9.328, 2.351, 18.156], [5.761, 6.944, 20.496], [5.978, 2.252, 17.616], [1.198, 2.11, 16.958], [10.323, 1.302, 16.474], [7.003, 1.825, 14.745], [9.202, 2.139, 20.907], [10.335, 7.915, 17.982], [2.908, 4.656, 15.9], [5.46, 7.556, 14.489], [4.195, 7.527, 17.446], [7.608, 4.031, 19.689], [8.887, 8.764, 16.813], [10.288, 0.096, 17.845], [8.852, 4.165, 18.121], [4.496, 9.386, 20.074], [5.62, 1.956, 15.913], [9.52, 7.32, 13.921], [10.369, 4.73, 17.297], [7.674, 7.713, 16.347], [8.152, 8.222, 13.536], [3.636, 5.6, 14.446], [2.804, 7.489, 18.671], [0.52, 0.386, 15.005]]}, "structure_after_r2SCAN": {"cell_angstrom": [10.5, 10.5, 31.0], "elements": "O O Si O O O O Si O O O Si O O O Si O Si Si O O O O O O O Si O Si Si O O O Si O O Si O Si O Si O O O O Si O O Si O Si O O O O Si O O Si O O Si Si O O Si Si O Si Si O O O O Hf O O O O O O O O O Hf Hf O Hf Hf O O Hf O Hf O O O Hf O Hf Hf O O O O O O Hf Hf O O O Hf Hf O O Hf O Hf O O Hf O O O Hf O O O O Hf Hf O Hf O O O Hf O O O O Hf Hf O O O O Mo O O O O O O O Mo O O O Mo O Mo O Mo O Mo O Mo Mo O O O O O O", "tags": "10001001100001100100101100100110101011111001100111110011100001001111001122121112221222121112211211212121222122111212121122221221111222112111212111111111111111111111111111111111", "positions_angstrom": [[6.597, 9.081, 10.029], [10.329, 9.98, 5.59], [3.38, 1.358, 6.293], [6.757, 5.049, 8.487], [0.448, 8.994, 10.099], [6.169, 8.656, 5.79], [4.841, 9.188, 7.972], [3.868, 7.301, 10.909], [5.992, 5.008, 13.612], [3.032, 5.545, 5.364], [8.821, 7.913, 5.666], [7.364, 7.682, 6.333], [7.902, 3.769, 6.518], [8.689, 7.273, 10.106], [3.057, 2.349, 10.532], [0.332, 0.782, 6.408], [10.494, 8.426, 7.698], [4.134, 2.09, 9.324], [10.331, 9.633, 8.787], [9.469, 2.91, 8.514], [9.413, 4.645, 10.63], [4.723, 3.605, 9.114], [4.53, 6.164, 9.851], [5.076, 0.787, 9.725], [10.488, 4.592, 6.81], [1.016, 7.548, 5.399], [10.282, 3.564, 9.778], [3.54, 8.05, 6.027], [9.413, 3.357, 6.953], [4.951, 6.239, 13.718], [1.812, 3.87, 15.177], [0.295, 0.471, 8.012], [9.3, 1.098, 13.205], [10.304, 8.426, 6.068], [4.496, 6.738, 12.267], [1.853, 0.997, 5.972], [1.473, 9.118, 11.32], [7.839, 5.954, 12.124], [1.783, 1.589, 11.164], [7.995, 3.4, 12.948], [0.334, 0.513, 13.384], [9.912, 2.078, 6.086], [6.963, 6.157, 6.029], [6.228, 4.329, 11.044], [0.973, 4.556, 9.28], [3.625, 4.202, 6.131], [1.872, 6.428, 7.53], [2.296, 7.695, 11.312], [7.896, 8.459, 9.337], [4.216, 8.79, 10.421], [5.568, 4.865, 9.65], [0.594, 9.535, 12.692], [3.558, 1.579, 7.9], [3.666, 2.724, 5.441], [0.437, 2.302, 10.553], [5.189, 9.666, 9.492], [3.453, 9.438, 13.412], [4.324, 0.111, 5.826], [2.386, 6.914, 6.046], [5.187, 4.408, 6.498], [7.48, 7.823, 7.932], [9.134, 6.161, 11.187], [4.714, 9.126, 6.37], [2.556, 3.998, 7.354], [10.246, 6.758, 12.229], [8.466, 2.262, 14.001], [7.023, 4.611, 12.436], [2.162, 0.036, 10.874], [6.7, 4.818, 6.875], [1.29, 4.928, 7.766], [9.405, 2.578, 15.306], [8.772, 9.799, 9.117], [6.519, 5.879, 25.577], [1.269, 8.633, 23.816], [3.001, 3.495, 19.557], [1.261, 5.905, 23.625], [8.53, 10.469, 16.107], [6.8, 0.745, 19.845], [10.047, 5.021, 21.928], [4.773, 8.635, 23.805], [4.772, 0.66, 23.62], [6.52, 0.629, 25.572], [7.685, 4.507, 16.95], [3.017, 5.88, 25.571], [10.022, 9.753, 24.114], [8.268, 1.916, 25.209], [3.009, 4.517, 21.888], [8.268, 7.165, 25.207], [2.676, 8.798, 20.508], [4.729, 6.006, 16.998], [3.212, 3.765, 17.589], [4.769, 1.918, 25.203], [4.768, 3.384, 23.814], [4.782, 0.563, 21.459], [6.58, 4.955, 22.008], [10.019, 8.318, 25.641], [3.093, 7.106, 21.566], [7.938, 1.113, 21.622], [6.517, 8.32, 25.628], [4.798, 5.774, 21.458], [4.769, 7.17, 25.198], [9.314, 10.266, 20.966], [6.517, 3.07, 25.638], [1.072, 9.906, 19.986], [1.265, 3.381, 23.814], [10.016, 5.876, 25.577], [8.275, 8.63, 23.816], [9.815, 8.65, 19.884], [10.014, 4.5, 24.107], [10.016, 3.068, 25.634], [8.185, 9.061, 18.652], [9.434, 5.785, 19.298], [8.307, 5.664, 21.166], [3.016, 4.501, 24.107], [1.526, 2.296, 20.006], [3.022, 8.319, 25.628], [0.828, 6.334, 18.305], [10.022, 0.627, 25.586], [10.478, 1.246, 19.753], [1.74, 5.096, 19.625], [3.016, 3.069, 25.634], [3.022, 9.752, 24.103], [8.275, 0.654, 23.629], [4.77, 5.905, 23.621], [0.814, 7.379, 20.416], [1.267, 1.916, 25.206], [3.024, 0.628, 25.57], [4.554, 3.216, 15.41], [2.09, 6.131, 16.694], [6.486, 9.888, 21.944], [6.124, 2.764, 19.742], [6.519, 4.501, 24.108], [8.266, 3.376, 23.814], [1.266, 7.167, 25.205], [5.671, 8.412, 18.092], [4.835, 4.42, 19.918], [8.266, 5.904, 23.625], [1.438, 5.786, 21.534], [6.247, 2.245, 21.719], [3.082, 10.065, 22.019], [1.264, 0.658, 23.625], [8.354, 7.666, 20.923], [6.526, 9.753, 24.103], [6.555, 8.895, 19.975], [8.843, 5.985, 14.628], [10.144, 8.306, 15.391], [1.416, 1.565, 12.761], [6.009, 10.168, 13.508], [4.824, 9.351, 14.388], [4.826, 0.416, 15.755], [3.759, 8.585, 16.08], [4.244, 1.91, 20.025], [9.392, 2.486, 18.16], [5.804, 7.144, 20.51], [6.034, 2.286, 17.609], [1.233, 2.165, 16.969], [10.361, 1.371, 16.461], [7.021, 1.897, 14.737], [9.267, 2.318, 20.919], [10.359, 8.05, 17.947], [2.988, 4.719, 16.003], [5.518, 7.597, 14.413], [4.249, 7.608, 17.457], [7.667, 4.172, 19.672], [8.892, 8.885, 16.791], [10.281, 0.197, 17.87], [8.882, 4.278, 18.104], [4.554, 9.568, 20.084], [5.643, 1.984, 15.921], [9.445, 7.383, 13.898], [10.36, 4.906, 17.242], [7.631, 7.886, 16.338], [8.15, 8.353, 13.429], [3.692, 5.641, 14.526], [2.88, 7.661, 18.697], [0.56, 0.445, 15.004]]}, "run_times": ["melt and quench of 2 cells with the learned potential PET-MAD, 64 runs (176 atoms): 2,245 to 7,920 s each on 4 vCPUs (AMD EPYC, Intel Xeon).", "r²SCAN relaxation, 128 runs (176 atoms): 134 to 1,519 s each on 16 vCPUs (AMD EPYC, Intel Xeon).", "HSE06 single point, 4 runs (176 atoms): 613 to 1,022 s each on 16 vCPUs (AMD EPYC, Intel Xeon)."]}